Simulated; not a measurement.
{"material": "amorphous SiO₂/largely crystalline HfO₂ with an oxide layer of W, at 10.9×10¹⁴ cations/cm²", "family": "thinner and thicker dipole layers between amorphous silica and largely crystalline hafnia", "design": {"dopant": "W", "codopant": null, "share": 50, "cations": 12}, "added_cations_1e14_per_cm2": {"W": 10.88}, "method": "Learned potentials made this structure. NEP89 quenched the two films, and PET-MAD relaxed them, and then, with every mass set to 25 u, melted the middle of the stack at 5000 K, held it at 3200 K for 4.5 ps, cooled it to 1400 K in 9 ps and then to 100 K, and relaxed it. r²SCAN at 500 eV (PAW, Γ point, dipole correction) then relaxed it for up to 12 steps, towards 0.12 eV/Å. Atoms tagged 0 stayed where the potentials put them, and those tagged 2 moved as one body. The undoped stacks' and crystalline oxides' values were calculated beforehand in the DFT code, with the same PAW files. A threshold shift is the vacuum step of a blank, which is the same stack with a layer of HfO₂, less this stack's. Each film's order is measured by the strongest Bragg peak of its outermost 12 cations, which is 1 in a perfect crystal. With only that many atoms, even a glass has a sizeable peak by chance. They are mostly atoms that are held during the melt, so either film can be less ordered nearer the layer. A cell counts only if a chain of bonds to oxygen joins the silica to the hafnia. By our own rule, a bond is within 1.25 times the sum of two covalent radii, or 3.1 Å for Ag, Cd, Hg, Tl, Pb, Bi and Po. This test wasn't applied to the blank's cells, or to those of the check against measurements. The blank's layer has as many cations as this one. What HSE06 adds to the blank is taken from a blank with eight.", "check_against_measurements": "At this dose the method failed its check. With La, Al and Y, mean shifts from the blank were 0.37 V off, where predicting no shift gives 0.29, though the three came out in the measured order. From the stack with no layer, which wasn't the check's zero, they were 0.20 V off. The measured values were interpolated or scaled from other doses, and the other elements and quantities are unchecked at this one. No measured shift was compared for W.", "limits": "There is no silicon channel, gate metal or fixed charge, and the layer was put at the interface by hand. The potentials have no explicit long-range electrostatics. PET-MAD's energies favour large dipoles more than r²SCAN's do, so it probably exaggerates differences between layers. The slab's free faces can set its gap. The melt's height is fixed by an assumed volume for each oxide, which the added thickness mostly repeats.", "zero_of_the_shifts": "The blank only adds HfO₂ to HfO₂, which should shift nothing, yet its vacuum step lies 0.41 ± 0.05 V from that of the stack with no layer, for an unknown cause. So the zero of these shifts is unsure by about that much, and those from the blank were mostly more negative than the measured ones. This layer's mean shift is negative from the blank and positive from the stack with no layer, so the calculation doesn't show which way it moves a threshold.", "threshold_shift_of_all_cells_V": {"mean": -0.392, "standard_error": 0.086, "cells": 108, "mean_from_the_stack_with_no_layer": 0.01}, "r2SCAN": {"vacuum_step_hafnia_less_silica_eV": 1.278, "slab_gap_eV": 0.307, "highest_filled_state_shares": {"Si": 0.0, "O": 0.95, "Hf": 0.05, "W": 0.0}, "lowest_empty_state_shares": {"Si": 0.01, "O": 0.36, "Hf": 0.0, "W": 0.63}, "threshold_shift_V": -3.86, "largest_force_left_eV_per_angstrom": 0.141, "dopants": {"W": {"effective_coordination_number": 4.47, "oxygen_bond_angstrom": 1.837, "share_of_its_oxygens_on_Si": 0.19, "share_of_its_oxygens_on_Hf": 0.4}}, "strongest_Bragg_peak_of_the_outermost": {"Hf": 1.0, "Si": 0.62}, "fewest_bonds_to_cut_to_part_the_films": 5, "Si_O_Si_bridges": 43, "oxygens_on_one_Si": 10, "O_O_bonds": 0}, "structure_from_the_learned_potentials": {"cell_angstrom": [10.5, 10.5, 33.0], "elements": "Si O O O O O Si O O O O O Si Si O Si O O O Si O O O Si O Si Si Si O O Si Si O Si Si Si O O O Si Si O Si O O Si O O O O O Si O Si O O O O Si O Si O Si O O O O O O O O O O O O O O O Hf Hf O O O O O Hf Hf Hf Hf O O O O O O O Hf O Hf Hf O Hf O Hf Hf O O O O O Hf O O O O O O Hf O O O Hf O O Hf Hf O Hf O O Hf O Hf Hf O Hf O O O O O O Hf Hf O O W O O O O O W O O O O W O O W O O O W O O O O O O W O O O O W O O W O W O O W W O O O O O W", "tags": "110111110011111110000100100001110110001000001000001010101010001011100111111222121221212111212211212222212221112112122112121111122212212211122211111111111111111111111111111111111111111111111111", "positions_angstrom": [[9.431, 1.212, 11.534], [8.143, 8.307, 13.657], [5.498, 1.942, 7.818], [7.611, 7.48, 11.136], [8.034, 2.014, 11.49], [7.602, 4.531, 15.903], [2.224, 6.496, 9.43], [2.887, 1.66, 16.684], [8.62, 5.064, 6.718], [3.021, 6.167, 8.024], [0.345, 8.557, 13.25], [7.852, 4.716, 11.396], [6.098, 8.037, 10.936], [7.173, 3.327, 11.938], [2.835, 5.93, 12.526], [7.996, 3.334, 14.899], [5.194, 6.874, 11.59], [2.45, 4.68, 5.815], [6.457, 4.384, 8.047], [3.416, 8.642, 6.279], [3.221, 0.674, 7.458], [8.407, 5.914, 9.181], [1.993, 8.897, 7.075], [6.089, 3.212, 6.996], [9.765, 6.703, 11.532], [8.752, 9.887, 7.34], [2.376, 6.126, 6.509], [6.188, 8.374, 7.83], [5.011, 3.895, 5.992], [3.897, 1.657, 9.939], [3.618, 7.219, 11.909], [4.265, 2.337, 11.364], [9.232, 0.253, 6.04], [8.422, 6.076, 10.77], [0.274, 3.008, 13.534], [0.744, 7.982, 7.602], [3.233, 3.182, 7.81], [9.786, 8.64, 7.512], [0.926, 7.424, 9.107], [7.53, 5.58, 7.834], [8.826, 3.444, 6.619], [0.48, 1.343, 7.658], [0.002, 1.269, 6.098], [3.533, 9.895, 5.249], [3.074, 7.453, 10.399], [3.462, 3.5, 6.211], [7.404, 2.807, 6.148], [4.726, 8.61, 7.212], [8.807, 0.345, 8.659], [3.287, 2.171, 5.304], [5.516, 8.473, 14.404], [3.953, 1.818, 8.36], [7.146, 3.459, 13.525], [2.821, 0.724, 5.852], [1.821, 5.141, 10.241], [9.991, 2.781, 5.691], [3.112, 3.385, 11.771], [9.069, 2.975, 8.161], [7.1, 4.37, 17.442], [6.768, 6.92, 7.412], [9.789, 1.638, 8.718], [0.836, 6.633, 6.671], [2.122, 4.663, 11.771], [7.237, 9.408, 7.166], [5.689, 3.102, 11.334], [10.292, 1.691, 10.243], [0.753, 4.182, 12.513], [3.229, 7.18, 5.598], [1.272, 0.677, 5.337], [6.27, 0.777, 18.914], [8.736, 0.954, 17.812], [5.969, 8.428, 9.404], [9.982, 5.385, 21.746], [1.23, 6.538, 23.156], [9.172, 1.981, 24.02], [10.041, 5.423, 27.702], [1.984, 5.428, 27.741], [7.552, 3.68, 25.933], [5.045, 8.67, 21.159], [0.836, 0.173, 27.322], [3.084, 5.292, 21.648], [10.078, 3.672, 25.745], [1.985, 8.922, 27.742], [8.298, 4.313, 18.472], [4.785, 5.434, 27.683], [9.853, 0.085, 23.54], [3.416, 8.927, 26.207], [9.814, 3.899, 23.5], [5.255, 2.294, 20.014], [3.522, 8.979, 24.085], [4.787, 1.934, 27.685], [3.844, 1.266, 18.922], [10.078, 7.174, 25.745], [4.826, 7.179, 25.725], [8.663, 7.754, 21.991], [4.676, 4.33, 19.722], [8.669, 5.43, 26.229], [1.135, 3.387, 22.624], [8.668, 1.93, 26.229], [0.836, 7.175, 27.324], [7.554, 7.182, 25.934], [6.076, 0.182, 27.317], [4.785, 8.932, 27.681], [1.302, 6.198, 21.049], [0.837, 3.674, 27.324], [2.298, 0.174, 25.924], [4.825, 3.678, 25.729], [0.688, 9.079, 23.114], [2.356, 6.075, 18.967], [3.392, 5.267, 24.157], [6.078, 3.681, 27.316], [1.045, 4.382, 20.081], [2.982, 2.598, 21.112], [7.225, 5.432, 27.746], [3.461, 1.842, 23.983], [2.3, 3.678, 25.927], [10.041, 8.93, 27.701], [1.664, 9.498, 21.418], [6.4, 1.402, 23.937], [1.987, 1.924, 27.741], [2.755, 7.778, 21.485], [6.078, 7.182, 27.314], [5.143, 3.926, 22.376], [8.872, 8.949, 24.19], [3.195, 7.13, 23.435], [8.542, 4.401, 20.481], [6.843, 5.502, 20.964], [3.417, 1.927, 26.21], [7.228, 1.934, 27.751], [7.55, 0.184, 25.935], [3.177, 3.572, 23.067], [7.225, 8.933, 27.747], [3.416, 5.429, 26.209], [4.831, 0.289, 23.51], [2.297, 7.177, 25.922], [8.668, 8.933, 26.228], [6.951, 8.611, 20.124], [5.927, 9.322, 22.685], [3.622, 10.076, 21.495], [4.824, 0.18, 25.728], [10.045, 1.924, 27.698], [10.076, 0.17, 25.742], [9.884, 7.291, 23.573], [7.405, 1.79, 22.321], [6.276, 2.928, 17.64], [4.742, 6.906, 19.759], [1.13, 2.296, 20.88], [3.615, 0.028, 14.599], [2.77, 9.4, 18.343], [5.897, 9.43, 11.706], [0.893, 0.925, 22.159], [6.39, 0.184, 13.894], [3.165, 1.755, 14.955], [3.354, 4.485, 17.37], [4.494, 2.787, 14.737], [5.479, 1.275, 21.647], [1.633, 2.551, 14.314], [2.356, 0.56, 18.294], [8.823, 9.79, 15.63], [0.517, 4.657, 17.162], [1.738, 4.343, 18.294], [0.791, 0.282, 17.053], [8.987, 5.578, 24.17], [6.388, 10.173, 16.5], [4.247, 6.07, 18.169], [9.582, 3.48, 14.487], [3.597, 8.605, 12.72], [8.184, 3.675, 22.447], [5.001, 6.919, 22.343], [9.309, 9.168, 18.724], [4.04, 7.295, 17.025], [9.957, 9.559, 17.066], [5.948, 5.501, 17.666], [7.322, 7.576, 16.291], [1.516, 2.507, 18.78], [8.767, 6.512, 19.586], [5.097, 5.337, 21.261], [0.226, 8.105, 16.652], [1.315, 0.469, 19.891], [9.403, 8.385, 12.396], [7.627, 1.964, 15.647], [7.078, 8.912, 15.288], [0.343, 8.071, 20.556], [9.884, 2.678, 20.646], [8.686, 8.104, 20.25], [4.924, 9.985, 13.229], [7.125, 2.833, 20.419], [4.238, 1.078, 12.396], [10.308, 1.632, 12.807], [9.214, 10.06, 11.571], [8.632, 0.255, 22.004], [7.083, 1.194, 17.371]]}, "structure_after_r2SCAN": {"cell_angstrom": [10.5, 10.5, 33.0], "elements": "Si O O O O O Si O O O O O Si Si O Si O O O Si O O O Si O Si Si Si O O Si Si O Si Si Si O O O Si Si O Si O O Si O O O O O Si O Si O O O O Si O Si O Si O O O O O O O O O O O O O O O Hf Hf O O O O O Hf Hf Hf Hf O O O O O O O Hf O Hf Hf O Hf O Hf Hf O O O O O Hf O O O O O O Hf O O O Hf O O Hf Hf O Hf O O Hf O Hf Hf O Hf O O O O O O Hf Hf O O W O O O O O W O O O O W O O W O O O W O O O O O O W O O O O W O O W O W O O W W O O O O O W", "tags": "110111110011111110000100100001110110001000001000001010101010001011100111111222121221212111212211212222212221112112122112121111122212212211122211111111111111111111111111111111111111111111111111", "positions_angstrom": [[9.596, 1.251, 11.604], [8.397, 8.383, 13.72], [5.498, 1.942, 7.818], [7.741, 7.524, 11.127], [8.217, 2.071, 11.705], [7.946, 4.609, 16.09], [2.275, 6.519, 9.472], [3.398, 1.786, 16.906], [8.62, 5.064, 6.718], [3.021, 6.167, 8.024], [0.56, 8.546, 13.144], [7.977, 4.741, 11.449], [6.238, 8.111, 10.945], [7.316, 3.379, 12.086], [3.032, 5.967, 12.554], [8.164, 3.413, 15.032], [5.318, 6.923, 11.519], [2.45, 4.68, 5.815], [6.457, 4.384, 8.047], [3.416, 8.642, 6.279], [3.221, 0.674, 7.458], [8.402, 5.908, 9.188], [1.993, 8.897, 7.075], [6.089, 3.212, 6.996], [9.873, 6.702, 11.514], [8.752, 9.887, 7.34], [2.376, 6.126, 6.509], [6.188, 8.374, 7.83], [5.011, 3.895, 5.992], [3.992, 1.71, 9.942], [3.764, 7.277, 11.923], [4.436, 2.335, 11.388], [9.232, 0.253, 6.04], [8.512, 6.095, 10.783], [0.479, 2.979, 13.647], [0.744, 7.982, 7.602], [3.233, 3.182, 7.81], [9.786, 8.64, 7.512], [0.966, 7.428, 9.107], [7.53, 5.58, 7.834], [8.826, 3.444, 6.619], [0.48, 1.343, 7.658], [0.002, 1.269, 6.098], [3.533, 9.895, 5.249], [3.122, 7.496, 10.432], [3.462, 3.5, 6.211], [7.404, 2.807, 6.148], [4.726, 8.61, 7.212], [8.807, 0.345, 8.659], [3.287, 2.171, 5.304], [5.821, 8.632, 14.512], [3.953, 1.818, 8.36], [7.283, 3.612, 13.666], [2.821, 0.724, 5.852], [1.925, 5.17, 10.321], [9.991, 2.781, 5.691], [3.307, 3.413, 11.785], [9.069, 2.975, 8.161], [7.492, 4.537, 17.669], [6.768, 6.92, 7.412], [9.789, 1.638, 8.718], [0.836, 6.633, 6.671], [2.313, 4.685, 11.844], [7.237, 9.408, 7.166], [5.868, 3.096, 11.408], [10.32, 1.72, 10.226], [1.014, 4.176, 12.678], [3.229, 7.18, 5.598], [1.272, 0.677, 5.337], [6.691, 0.969, 19.166], [9.065, 1.11, 17.869], [6.045, 8.497, 9.409], [10.436, 5.532, 21.977], [1.637, 6.714, 23.5], [9.656, 2.26, 24.334], [10.51, 5.708, 28.041], [2.453, 5.714, 28.08], [8.021, 3.966, 26.272], [5.724, 8.973, 21.498], [1.305, 0.458, 27.661], [3.552, 5.522, 21.982], [10.547, 3.957, 26.084], [2.454, 9.207, 28.08], [8.676, 4.533, 18.713], [5.254, 5.72, 28.022], [10.366, 0.368, 23.886], [3.885, 9.212, 26.546], [10.264, 4.171, 23.801], [5.641, 2.497, 20.385], [3.974, 9.26, 24.396], [5.256, 2.219, 28.024], [4.269, 1.441, 19.216], [10.547, 7.46, 26.084], [5.296, 7.464, 26.064], [9.156, 7.907, 22.305], [5.128, 4.583, 20.027], [9.138, 5.715, 26.568], [1.623, 3.644, 22.93], [9.137, 2.216, 26.568], [1.305, 7.46, 27.663], [8.023, 7.467, 26.273], [6.546, 0.468, 27.656], [5.254, 9.217, 28.02], [1.748, 6.39, 21.411], [1.306, 3.959, 27.663], [2.767, 0.46, 26.262], [5.294, 3.963, 26.067], [1.16, 9.312, 23.424], [2.835, 6.311, 19.271], [3.872, 5.549, 24.477], [6.547, 3.966, 27.655], [1.642, 4.576, 20.416], [3.491, 2.79, 21.407], [7.694, 5.717, 28.085], [3.943, 2.097, 24.293], [2.769, 3.963, 26.265], [10.51, 9.216, 28.04], [2.164, 9.744, 21.742], [6.882, 1.688, 24.253], [2.456, 2.209, 28.08], [3.072, 7.956, 21.844], [6.547, 7.467, 27.652], [5.594, 4.127, 22.64], [9.348, 9.25, 24.512], [3.625, 7.412, 23.764], [8.958, 4.612, 20.749], [7.284, 5.747, 21.292], [3.886, 2.212, 26.548], [7.697, 2.219, 28.09], [8.019, 0.469, 26.274], [3.653, 3.845, 23.436], [7.694, 9.219, 28.086], [3.885, 5.715, 26.548], [5.326, 0.542, 23.914], [2.766, 7.462, 26.261], [9.137, 9.218, 26.566], [7.556, 8.946, 20.438], [6.457, 9.575, 23.097], [4.14, 10.204, 21.716], [5.294, 0.466, 26.067], [10.514, 2.209, 28.036], [10.545, 0.456, 26.081], [10.346, 7.581, 23.98], [7.881, 2.015, 22.629], [6.673, 3.094, 17.851], [5.246, 7.17, 20.05], [1.623, 2.551, 21.199], [3.85, 0.141, 14.664], [3.123, 9.596, 18.611], [6.141, 9.472, 11.775], [1.406, 1.182, 22.489], [6.619, 0.341, 13.903], [3.357, 1.819, 15.152], [3.805, 4.727, 17.64], [4.553, 2.916, 14.666], [5.969, 1.415, 21.941], [1.722, 2.448, 14.569], [2.763, 0.764, 18.585], [9.142, 9.847, 15.762], [0.96, 4.903, 17.511], [2.229, 4.568, 18.587], [1.182, 0.509, 17.318], [9.448, 5.839, 24.476], [6.683, 10.268, 16.692], [4.705, 6.326, 18.492], [9.731, 3.443, 14.518], [3.834, 8.64, 12.768], [8.652, 3.901, 22.707], [5.431, 7.198, 22.606], [9.746, 9.28, 18.819], [4.534, 7.571, 17.361], [10.372, 9.742, 17.216], [6.362, 5.684, 17.899], [7.597, 7.682, 16.393], [2.003, 2.742, 19.032], [9.241, 6.712, 19.89], [5.531, 5.587, 21.571], [0.729, 8.362, 16.738], [1.771, 0.706, 20.196], [9.563, 8.407, 12.39], [7.757, 2.043, 15.752], [7.394, 9.067, 15.47], [0.758, 8.401, 20.809], [10.386, 2.9, 20.891], [9.262, 8.299, 20.586], [5.181, 10.038, 13.315], [7.529, 3.042, 20.697], [4.443, 1.044, 12.356], [10.593, 1.646, 12.794], [9.373, 10.103, 11.604], [9.149, 0.516, 22.343], [7.382, 1.342, 17.575]]}, "notes_on_the_results": {"note": "This is one small cell. Its step scatters from cell to cell by 0.6 to 1.2 V, depending on the layer, so only the mean of many is a prediction. A state's shares are as the DFT code divides it among the atoms, and another division would give other shares. In 25 of the 108 cells in the mean, cutting 3 bonds or fewer would part the two films. The other 83 have a mean shift of −0.36 ± 0.10 V."}, "run_times": ["melt and quench of 2 cells with the learned potential PET-MAD, 64 runs (192 atoms): 2,823 to 6,207 s each on 4 vCPUs (AMD EPYC, Intel Xeon).", "r²SCAN relaxation, 128 runs (192 atoms): 179 to 1,510 s each on 16 vCPUs (AMD EPYC, Intel Xeon).", "HSE06 single point, 4 runs (192 atoms): 663 to 1,367 s each on 16 vCPUs (AMD EPYC, Intel Xeon)."]}